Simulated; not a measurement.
{"formula": "Na2YSbSe4", "space_group": "P2/m", "property": "band gap", "method": {"name": "HSE06, without phonons or spin–orbit coupling, but for the values that name the coupling", "program": "dft", "known_error": "In our tests on 150 semiconductors to which it gave 1 to 4 eV, HSE06 missed the measured gap by 0.3 eV on average, and was up to about 1 eV too narrow in ionic ones."}, "notes": ["The change that spin–orbit coupling makes to the gap is from HSE06 made self-consistent with it.", "In our tests on 16 gaps under 4 eV, HSE06 with the coupling was 0.2 eV narrower than measured on average, and it can be 1 eV narrower in an ionic crystal.", "Coordinates of k are in the reciprocal axes of the conventional cell."], "values": {"band_gap_eV": 1.71, "gap_type": "indirect", "valence_top_at": "zone-boundary point k = (0, 0.5, 0)", "conduction_bottom_at": "zone-boundary point k = (0, 0, 0.5)", "least_direct_gap_eV": 1.94, "least_direct_gap_at": "zone-boundary point k = (0.5, 0, 0)", "band_gap_with_spin_orbit_eV": 1.65, "least_direct_gap_with_spin_orbit_eV": 1.87}, "structure": {"cell": {"a": 7.165, "b": 4.105, "c": 7.27, "beta": 108.95}, "sites": [["Na", "1a", 0, 0, 0], ["Na", "1e", 0.5, 0.5, 0], ["Y", "1f", 0, 0.5, 0.5], ["Sb", "1g", 0.5, 0, 0.5], ["Se", "2m", 0.244, 0, 0.7328], ["Se", "2n", 0.2537, 0.5, 0.2652]], "relaxed_in": "r²SCAN+rVV10", "starting_structure": "a calculated one from the Alexandria database"}, "ground_state": {"method": "r²SCAN+rVV10", "program": "dft", "energy_above_hull_meV_per_atom": 12, "band_gap_eV": 1.45, "band_gap_with_spin_orbit_eV": 1.4, "magnetic_order": "none"}, "run_times": {"this_property": ["HSE06 single point with band energies (8 atoms, 80 k-points, bands at 4 k-points): 25 s on 16 vCPUs (Intel Xeon).", "HSE06 single point (8 atoms, 16 k-points): 10 s on 16 vCPUs (Intel Xeon).", "HSE06+SOC single point (8 atoms, 16 k-points): 49 s on 16 vCPUs (Intel Xeon).", "Together these used 22 vCPU-minutes."]}}